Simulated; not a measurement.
{"reaction": "BCl2(iPr-amd) → BCl2 + iPr-amd", "what": "Loss of iPr-amd from dichloro(N,N'-diisopropylacetamidinato)borane as a radical, in the gas", "ligands": {"iPr-amd": "N,N'-diisopropylacetamidinato"}, "about": "Each species is calculated as one uncharged molecule in vacuum, in its lowest form found, whatever its form in a real solid, liquid or vapour. Molecules are chosen to fill series, and some have never been made.", "series": ["Loss of iPr-amd from MCl2(iPr-amd) as a radical, in the gas", "Loss of X from BCl2X as a radical, in the gas"], "method": {"program": "The DFT code, in Gaussian basis sets, with all electrons and scalar relativity (X2C).", "structures": "Shapes, conformers and spins were searched with the learned potential OrbMol-v2. The lowest few of each spin were then relaxed in PBE0-D3(BJ), which also gave the harmonic vibrations. That used x2c-TZVPPall on C and H, and the energies' basis on other atoms.", "energies": "Single points on those structures, each with a search for lower electronic states, in x2c-TZVPPall (quadruple zeta from K on) with added diffuse functions, and with no counterpoise correction. Open shells are unrestricted, and so is a singlet where that lowers it. Each species has the spin that is lowest in ωB97M-V, which is the main method. ωB97M(2) is a double hybrid.", "CCSD(T)": "On restricted Hartree–Fock orbitals, in x2c-TZVPPall, plus MP2's change on going to x2c-QZVPPall with added diffuse functions. Hf to Hg instead have cc-pwCVTZ-PP and cc-pwCVQZ-PP, with core potentials. The valence is correlated, with any shells just under it, and the rest is frozen. It isn't extrapolated to a complete basis.", "thermal_terms": "An ideal gas at 1 bar, of rigid rotors with PBE0-D3(BJ)'s unscaled harmonic vibrations. The entropy of modes under about 100 cm⁻¹ is damped by Grimme's formula. Only one conformer counts, so entropies and free energies of floppy molecules are rough. All the methods share these terms, and the spin–orbit shift.", "charges_and_bond_orders": "Intrinsic charges and spin populations come from the DFT code's own form of intrinsic atomic orbitals, and bond orders are Wiberg–Mayer indices in similar orbitals.", "spin_orbit_coupling": "Only degenerate radicals' first-order lowering is counted, from their PBE0 orbitals, or for a free atom from the DFT code's built-in PBE atom."}, "check_against_measurements": "This reaction counts as unchecked, as the check had too few cases like it. On 36 measured main-group bond enthalpies (nearly all to H, halogens or alkyls, and none of them to Ga or In), ωB97M-V is off by a mean of 10 kJ/mol (3.1%), and passes the marks that were set beforehand.", "check_of_the_search": "Of 139 random reactions that were searched again, with 2.5 times the effort and other random starts, 0 of 263 species and 2 of 32 saddles came out over 4 kJ/mol lower. The largest fall in a barrier was 41 kJ/mol (13%). The reaction enthalpies moved by a mean of 0.1 kJ/mol (0.04%). That leaves out 1 whose repeat hadn't ended.", "products_less_reactants": {"enthalpy_at_298_K_kJ_per_mol": {"ωB97M-V": 534.5, "PBE0-D3(BJ)": 515.7, "r²SCAN-D4": 484.7, "ωB97M(2)": 532.6, "CCSD(T)": 522.1}, "agreement": "The 5 values agree on its sign. They span 50 kJ/mol, or 9% of ωB97M-V's.", "its_parts_kJ_per_mol": {"ωB97M-V electronic energy": 550.3, "spin–orbit shift": 0.0, "PBE0-D3(BJ) zero-point energy": -17.5, "heating to 298 K": 1.7}, "PBE0-D3(BJ)_entropy_at_298_K_J_per_mol_K": 207, "ωB97M-V_Gibbs_energy_at_1_bar_kJ_per_mol": {"298 K": 473, "500 K": 429, "700 K": 385}, "D3(BJ)_dispersion's_part_of_PBE0's_value_kJ_per_mol": 23.3}, "the_broken_bond_in_PBE0-D3(BJ)": {"ligand": "iPr-amd", "binds": "by 2 of its 2 possible donor atoms", "distances_Å": {"B–N": [1.57, 1.573]}, "sum_of_those_bonds'_orders": 1.53, "ligand's_intrinsic_charge_e": 0.19, "ligand's_Bader_charge_e": -0.67, "electronic_energy_to_part_the_unrelaxed_fragments_kJ_per_mol": 658, "their_relaxation_afterwards_kJ_per_mol": {"the rest": -30, "the ligand": -97}}, "ceilings_on_the_rate": {"method": "A rough ceiling, as no path was searched: the equilibrium constant, times the rate at which the two products would rejoin if every collision of hard spheres 5 Å across did so, and at most kT/h. A barrier to rejoining, a change of spin or the need to line up makes the real rate lower, perhaps by powers of ten. It's the forward rate alone, in the high-pressure limit, so a small molecule at a reactor's pressure can be far slower, and a surface far faster. The rates aren't checked against measurements, and an error of 10 kJ/mol changes one 8-fold at 300 °C. The methods share their entropies, whose error can be tenfold too, and isn't in the spread.", "200 °C": {"log10_of_the_rate_per_s": {"ωB97M-V": -38.3, "PBE0-D3(BJ)": -36.2, "r²SCAN-D4": -32.8, "ωB97M(2)": -38.1, "CCSD(T)": -36.9}, "spread_across_methods_in_powers_of_ten": 5.5, "in_ωB97M-V": {"set_by": "the products' parting", "ΔH_kJ_per_mol": 534, "log10_of_the_prefactor_of_exp(−ΔH/RT)_per_s": 20.6}}, "300 °C": {"log10_of_the_rate_per_s": {"ωB97M-V": -28.0, "PBE0-D3(BJ)": -26.2, "r²SCAN-D4": -23.4, "ωB97M(2)": -27.8, "CCSD(T)": -26.8}, "spread_across_methods_in_powers_of_ten": 4.5, "in_ωB97M-V": {"set_by": "the products' parting", "ΔH_kJ_per_mol": 533, "log10_of_the_prefactor_of_exp(−ΔH/RT)_per_s": 20.6}}, "400 °C": {"log10_of_the_rate_per_s": {"ωB97M-V": -20.7, "PBE0-D3(BJ)": -19.2, "r²SCAN-D4": -16.8, "ωB97M(2)": -20.5, "CCSD(T)": -19.7}, "spread_across_methods_in_powers_of_ten": 3.9, "in_ωB97M-V": {"set_by": "the products' parting", "ΔH_kJ_per_mol": 532, "log10_of_the_prefactor_of_exp(−ΔH/RT)_per_s": 20.6}}}, "species": [{"species": "BCl2(iPr-amd)", "name": "dichloro(N,N'-diisopropylacetamidinato)borane", "formula": "C8H17BCl2N2", "spin": "singlet", "starts_relaxed": {"by the learned potential": 32, "by DFT, until clearly higher": 2}, "in_PBE0-D3(BJ)": {"bonds_to_the_centre": [{"ligand": "Cl", "count": 2, "distances_Å": {"B–Cl": 1.826}, "bond_order": 0.98, "relaxed_force_constant_N_per_m": 243, "ligand's_intrinsic_charge_e": -0.21}, {"ligand": "iPr-amd", "count": 1, "binds": "by 2 of its 2 possible donor atoms", "distances_Å": {"B–N": [1.57, 1.573]}, "sum_of_those_bonds'_orders": 1.53, "ligand's_intrinsic_charge_e": 0.19}], "angles_degrees": {"Cl–B–Cl": [113], "Cl–B–N": [114, 115], "N–B–N": [82]}, "centre's_charge_e": {"intrinsic": 0.23, "Bader": 2.13}, "dipole_moment_D": 6.06, "highest_filled_level_eV": -6.66, "orbital_gap_eV": 6.1, "zero_point_energy_kJ_per_mol": 662.2, "entropy_at_298_K_J_per_mol_K": 531, "strongest_harmonic_infrared_bands_[cm⁻¹,km/mol]": [[822, 260], [990, 160], [1399, 77], [1455, 82], [1596, 483]], "atoms_Å": "B 0.000 0.000 0.000; Cl 1.609 -0.584 0.637; Cl -1.323 -1.245 0.171; C -0.991 1.386 2.790; C -0.428 2.240 1.668; C 0.945 2.799 2.019; N -0.392 1.453 0.458; C -0.271 1.833 -0.804; C -0.447 3.176 -1.396; N 0.064 0.703 -1.402; C 0.055 0.354 -2.803; C -1.351 0.032 -3.294; C 1.005 -0.808 -3.028; H -1.067 1.972 3.707; H -0.336 0.533 2.979; H -1.978 1.003 2.532; H -1.113 3.079 1.493; H 1.652 1.985 2.186; H 1.334 3.426 1.214; H 0.888 3.406 2.925; H 0.527 3.581 -1.681; H -0.913 3.856 -0.687; H -1.060 3.118 -2.296; H 0.430 1.223 -3.357; H -1.750 -0.829 -2.756; H -2.030 0.872 -3.134; H -1.337 -0.197 -4.361; H 1.041 -1.067 -4.086; H 0.667 -1.684 -2.471; H 2.012 -0.563 -2.689"}}, {"species": "BCl2", "name": "boron dichloride", "formula": "BCl2", "spin": "doublet", "⟨S²⟩_in_ωB97M-V": 0.752, "starts_relaxed": {"by the learned potential": 8, "by DFT, until clearly higher": 3}, "in_PBE0-D3(BJ)": {"bonds_to_the_centre": [{"ligand": "Cl", "count": 2, "distances_Å": {"B–Cl": 1.719}, "bond_order": 1.35, "relaxed_force_constant_N_per_m": 373, "ligand's_intrinsic_charge_e": -0.01}], "angles_degrees": {"Cl–B–Cl": [125]}, "centre's_charge_e": {"intrinsic": 0.02, "Bader": 1.42}, "centre's_intrinsic_spin_population": 0.88, "dipole_moment_D": 0.28, "highest_filled_level_eV": -6.45, "orbital_gap_eV": 4.4, "zero_point_energy_kJ_per_mol": 11.9, "entropy_at_298_K_J_per_mol_K": 270, "strongest_harmonic_infrared_bands_[cm⁻¹,km/mol]": [[282, 1], [703, 19], [1008, 388]], "atoms_Å": "B 0.000 0.000 0.000; Cl -1.614 -0.338 0.486; Cl 0.955 -0.980 -1.041"}}, {"species": "iPr-amd", "name": "the neutral radical of the N,N'-diisopropylacetamidinato ligand", "formula": "C8H17N2", "smiles": "CC([N]C(C)C)=NC(C)C", "spin": "doublet", "⟨S²⟩_in_ωB97M-V": 0.785}], "run_times": ["search over shapes, conformers and spins, with the learned potential OrbMol-v2, 3 runs (3 to 30 atoms): 9 to 179 s each on 4 vCPUs (AMD EPYC, Intel Xeon).", "PBE0-D3(BJ) relaxations and vibrations, in the DFT code (30 atoms): 325 s on 16 vCPUs (AMD EPYC).", "single points in four functionals, with PBE0's charges and bond orders, in the DFT code (30 atoms): 160 s on 16 vCPUs (AMD EPYC).", "PBE0-D3(BJ) relaxations and vibrations, in the DFT code (3 atoms): 58 s on 4 vCPUs (Intel Xeon).", "single points in four functionals, with PBE0's charges and bond orders, in the DFT code (3 atoms): 13 s on 4 vCPUs (AMD EPYC).", "PBE0-D3(BJ) relaxations and vibrations, in the DFT code (27 atoms): 157 s on 8 vCPUs (AMD EPYC).", "single points in four functionals, with PBE0's charges and bond orders, in the DFT code (27 atoms): 99 s on 8 vCPUs (AMD EPYC).", "CCSD(T) in a triple-zeta basis, and MP2 in a quadruple-zeta one, in the DFT code, 2 runs (27 to 30 atoms): 62 to 72 s each on one H200.", "CCSD(T) in a triple-zeta basis, and MP2 in a quadruple-zeta one, in the DFT code (3 atoms): 8 s on 4 vCPUs (AMD EPYC).", "PBE0-D3(BJ) single points of the two unrelaxed fragments, in the DFT code (27 atoms): 14 s on 8 vCPUs (AMD EPYC)."]}